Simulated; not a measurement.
{"formula": "ZrO2", "crystal": "monoclinic ZrO2", "space_group": "P2_1/c", "property": "how much a point defect lowers the lattice thermal conductivity", "of": {"defect": "Ni between the atoms", "charge": 2, "unpaired_electrons": 0, "masses_amu": {"Ni": 58.7}, "1e20_per_cm3_as_percent_of_the_atoms": 0.12}, "series": ["Defects between the atoms in monoclinic ZrO2, at a charge of +2, as scatterers of heat", "Ni between the atoms in monoclinic ZrO2, at each charge, as a scatterer of heat", "Ni between the atoms in different crystals, at a charge of +2, as a scatterer of heat"], "method": {"programs": "VASP 6.6.1 for the forces, phono3py 4.13 for three-phonon scattering and the Boltzmann equation, FourPhonon 1.3 for four-phonon scattering, and our own scripts for the sum over the three lowest branches, isotope scattering (by Tamura's formula), relaxations, force constants and T-matrix", "steps": ["The defect's spin and starting structure were taken from a separate search of ours in VASP, among several structures. By that search's energies in r²SCAN, set against HSE06's band edges, this is its stable charge for Fermi levels from 0.79 to 2.8 eV above the valence-band top, in a gap of 5.21 eV.", "It was relaxed in r²SCAN in supercells of 72 and 144 sites, and from r²SCAN's structure in HSE06 and in PBEsol in 72, each at that method's own lattice constants, in a uniform background charge. Its distances and stretching constants are given for the large supercell in r²SCAN, and for the small one in the other two.", "In each of those, force constants were calculated for the guest and its first neighbours, and for any far-moved or spin-bearing atoms and their neighbours, by moves of ±0.02 Å, with symmetry used for equivalent atoms. In r²SCAN's small supercell that was done for the nearest 17 atoms, out to about the second neighbours, and every method takes the outer ones' part from there. HSE06 and PBEsol take the change from the small supercell to the large one from r²SCAN. Further out, to about 9 Å, the change in the force constants comes from the defect's strain and the pure crystal's third-order constants.", "Each phonon's rate of scattering is the T-matrix's, which holds to all orders for one defect in an endless crystal (after Mingo and others, 2010). It's averaged over the defect's orientations, multiplied by the concentration, and added to the phonon's other rates. A rate that is given for a frequency is a weighted mean over the phonons within about 12% of it, each scaled to it as the fourth power (or within about 20% and as the square, for the pure crystal's). So near a sharp resonance it can be far from the rate at that very frequency. Mass and bonds interfere, so their separate parts don't add up to the whole. A resonance here is a frequency at which one scattering channel's phase shift rises through an odd multiple of π/2, where that channel scatters as strongly as it can. It may be sharp or very broad, and is counted only if the shift goes on by at least 0.1π before it falls back. The shifts are found with the crystal's spectrum smoothed over about 0.2% of its highest frequency, so a resonance that needs a sharper feature of that spectrum, such as a flat band's edge, isn't counted. In 200 tests on coarser grids of frequencies and wavevectors, 96% gave the same result within 3%. In the others the lowest resonance moved by up to 60%, or was found on only one grid.", "The pure crystal was relaxed in each method, at 0 K and with no thermal expansion. HSE06's was relaxed in r²SCAN with the hybrid's change in the forces and stress added, as found in a supercell of 72 atoms.", "Its harmonic force constants come from moving each atom by ±0.02 Å, in r²SCAN in a supercell of 144 atoms. HSE06's and PBEsol's are those, plus the method's own difference from r²SCAN in 72 atoms. Each supercell has one k-point, away from Γ, and a cutoff of 420 eV. The dipoles' long-range part has VASP's Born charges in PBEsol, and the electronic permittivity in r²SCAN from our DFT code. It's multiplied by 1.04 in HSE06 and 0.92 in PBEsol, as fitted to their distant force constants.", "Its third- and fourth-order constants were fitted to the forces in small, randomly shaken supercells, in r²SCAN and in PBEsol. HSE06 has no fit of its own. It takes r²SCAN's, with the third order multiplied by 1.03, the ratio of the two methods' cubic forces in one shaken supercell.", "The conductivity is the lattice's alone, with three-phonon, four-phonon and natural isotope scattering, and is a mean over directions unless one is named. Relaxation times were summed over a mesh of 2,197 wavevectors, except in the three lowest branches, which our own script summed over 6,000 distinct ones that crowd towards Γ. There the three- and four-phonon rates are interpolated, with the three-phonon ones near Γ calculated on meshes two and four times as fine. For longer waves than were calculated, both are taken to fall as the square of the frequency. What the full solution of the Boltzmann equation adds to the relaxation times' result was taken from a mesh of 125 wavevectors, and the tunnelling between branches was added."], "known_error": "This method missed our pass mark against measurements at 300 K. For 11 impurities that give few free carriers, r²SCAN's added thermal resistivity is typically off by a factor of 1.6, either way, where the mark was 1.5. The worst three are off by 2.5 to 3, and the conductivity itself typically by 22%. Of 21 pairs of their samples that differ clearly, 15 are in the right order. A twelfth impurity gave no result. No oxide or interstitial is in that check. It's much worse for dopants that give free carriers. For five in Si, 3C-SiC and GaN, the measured added resistivity is typically four times r²SCAN's, and can be far more, probably because the carriers' own scattering is left out. So these values aren't those of a crystal with that many free carriers. The change in the force constants is cut off beyond the nearest atoms, in every method alike. Against r²SCAN's own forces for a frozen sound wave, on ten dopants, that put the bonds' part of the scattering off by about 10% in the middle of the acoustic band, and by a typical factor of 1.5 (2.7 at worst) at the lowest frequencies tested, either way. Against published calculations of 12 defects, r²SCAN's added resistivity is within 40% for nine. For three shallow dopants it's about two to four times smaller than theirs, which we haven't explained."}, "results": {"r²SCAN": {"mean_conductivity_at_300_K_without_free_carriers_W_per_m_K": {"pure": 10.9, "1e17 per cm³": 10.9, "1e18 per cm³": 10.8, "1e19 per cm³": 10.7, "1e20 per cm³": 9.53, "1e21 per cm³": 5.78}, "defects_per_cm3_that_lower_it_by": {"a tenth": 7.7e+19, "half": "over 1e21"}, "with_1e20_defects_per_cm3": {"fall_at_300_K_percent": 12, "added_thermal_resistivity_at_300_K_m_K_per_kW": 13, "conductivity_at_300_K_with_part_of_the_scattering_W_per_m_K": {"the change of the bonds alone, as if the guest had no mass": 9.69}, "other_conductivities_W_per_m_K": {"along a, at 300 K": {"pure": 10.6, "with_defects": 9.3}, "along b, at 300 K": {"pure": 12.6, "with_defects": 11.1}, "across a and b, at 300 K": {"pure": 9.39, "with_defects": 8.2}, "at 200 K": {"pure": 17.6, "with_defects": 14.1}, "at 400 K": {"pure": 8.03, "with_defects": 7.33}, "at 600 K": {"pure": 5.47, "with_defects": 5.19}, "with boundaries that limit free paths to 20 nm, at 300 K": {"pure": 5.2, "with_defects": 4.63}, "with boundaries that limit free paths to 100 nm, at 300 K": {"pure": 7.6, "with_defects": 6.6}, "with boundaries that limit free paths to 1000 nm, at 300 K": {"pure": 9.68, "with_defects": 8.4}}, "below_which_half_of_the_heat_is_carried_by_relaxation_times_at_300_K": {"frequency_THz": {"pure": 2.9}, "free_path_nm": {"pure": 27}}, "mean_scattering_rates_of_phonons_at_300_K_per_ns": {"1.5 THz": {"by_the_defects": 3.3, "by_their_bonds_alone": 3.1, "in_the_pure_crystal": 55}, "2 THz": {"by_the_defects": 7.3, "by_their_bonds_alone": 6.8, "in_the_pure_crystal": 85}, "3 THz": {"by_the_defects": 36, "by_their_bonds_alone": 26, "in_the_pure_crystal": 170}, "4 THz": {"by_the_defects": 100, "by_their_bonds_alone": 79, "in_the_pure_crystal": 270}, "6 THz": {"by_the_defects": 140, "by_their_bonds_alone": 120, "in_the_pure_crystal": 480}, "8 THz": {"by_the_defects": 140, "by_their_bonds_alone": 150, "in_the_pure_crystal": 680}}}, "lowest_resonance": {"frequency_THz": 4.4}, "the_guest's_neighbours": [{"to": "4 O", "distance_Å": 1.85, "stretching_constant_eV_per_Å2": 11.6}, {"to": "2 Zr", "distance_Å": 2.53, "stretching_constant_eV_per_Å2": 6.2}], "principal_stiffnesses_against_moving_that_atom_alone_eV_per_Å2": {"Ni": [10.0, 32.4, 35.6]}}, "HSE06": {"mean_conductivity_at_300_K_without_free_carriers_W_per_m_K": {"pure": 10.7, "1e17 per cm³": 10.7, "1e18 per cm³": 10.7, "1e19 per cm³": 10.6, "1e20 per cm³": 9.48, "1e21 per cm³": 5.9}, "defects_per_cm3_that_lower_it_by": {"a tenth": 8.4e+19, "half": "over 1e21"}, "with_1e20_defects_per_cm3": {"fall_at_300_K_percent": 11, "added_thermal_resistivity_at_300_K_m_K_per_kW": 12, "conductivity_at_300_K_with_part_of_the_scattering_W_per_m_K": {"the change of the bonds alone, as if the guest had no mass": 9.62}, "other_conductivities_W_per_m_K": {"along a, at 300 K": {"pure": 10.7, "with_defects": 9.47}, "along b, at 300 K": {"pure": 12.0, "with_defects": 10.6}, "across a and b, at 300 K": {"pure": 9.44, "with_defects": 8.33}, "at 200 K": {"pure": 17.5, "with_defects": 14.3}, "at 400 K": {"pure": 7.95, "with_defects": 7.3}, "at 600 K": {"pure": 5.42, "with_defects": 5.16}, "with boundaries that limit free paths to 20 nm, at 300 K": {"pure": 5.15, "with_defects": 4.61}, "with boundaries that limit free paths to 100 nm, at 300 K": {"pure": 7.5, "with_defects": 6.57}, "with boundaries that limit free paths to 1000 nm, at 300 K": {"pure": 9.53, "with_defects": 8.35}}, "below_which_half_of_the_heat_is_carried_by_relaxation_times_at_300_K": {"frequency_THz": {"pure": 2.9}, "free_path_nm": {"pure": 27}}, "mean_scattering_rates_of_phonons_at_300_K_per_ns": {"1.5 THz": {"by_the_defects": 2.6, "by_their_bonds_alone": 2.5, "in_the_pure_crystal": 54}, "2 THz": {"by_the_defects": 6.2, "by_their_bonds_alone": 5.8, "in_the_pure_crystal": 86}, "3 THz": {"by_the_defects": 28, "by_their_bonds_alone": 23, "in_the_pure_crystal": 170}, "4 THz": {"by_the_defects": 99, "by_their_bonds_alone": 76, "in_the_pure_crystal": 280}, "6 THz": {"by_the_defects": 140, "by_their_bonds_alone": 120, "in_the_pure_crystal": 490}, "8 THz": {"by_the_defects": 140, "by_their_bonds_alone": 150, "in_the_pure_crystal": 690}}}, "lowest_resonance": {"frequency_THz": 4.5}, "the_guest's_neighbours": [{"to": "2 O", "distance_Å": 1.84, "stretching_constant_eV_per_Å2": 11.2}, {"to": "2 O", "distance_Å": 1.86, "stretching_constant_eV_per_Å2": 12.1}, {"to": "2 Zr", "distance_Å": 2.53, "stretching_constant_eV_per_Å2": 6.7}], "principal_stiffnesses_against_moving_that_atom_alone_eV_per_Å2": {"Ni": [10.8, 34.2, 37.2]}}, "PBEsol": {"mean_conductivity_at_300_K_without_free_carriers_W_per_m_K": {"pure": 10.8, "1e17 per cm³": 10.8, "1e18 per cm³": 10.8, "1e19 per cm³": 10.7, "1e20 per cm³": 9.53, "1e21 per cm³": 5.86}, "defects_per_cm3_that_lower_it_by": {"a tenth": 7.9e+19, "half": "over 1e21"}, "with_1e20_defects_per_cm3": {"fall_at_300_K_percent": 12, "added_thermal_resistivity_at_300_K_m_K_per_kW": 13, "conductivity_at_300_K_with_part_of_the_scattering_W_per_m_K": {"the change of the bonds alone, as if the guest had no mass": 9.72}, "other_conductivities_W_per_m_K": {"along a, at 300 K": {"pure": 10.4, "with_defects": 9.19}, "along b, at 300 K": {"pure": 12.8, "with_defects": 11.2}, "across a and b, at 300 K": {"pure": 9.34, "with_defects": 8.17}, "at 200 K": {"pure": 17.9, "with_defects": 14.4}, "at 400 K": {"pure": 7.98, "with_defects": 7.31}, "at 600 K": {"pure": 5.42, "with_defects": 5.15}, "with boundaries that limit free paths to 20 nm, at 300 K": {"pure": 5.16, "with_defects": 4.6}, "with boundaries that limit free paths to 100 nm, at 300 K": {"pure": 7.55, "with_defects": 6.57}, "with boundaries that limit free paths to 1000 nm, at 300 K": {"pure": 9.64, "with_defects": 8.39}}, "below_which_half_of_the_heat_is_carried_by_relaxation_times_at_300_K": {"frequency_THz": {"pure": 2.8}, "free_path_nm": {"pure": 28}}, "mean_scattering_rates_of_phonons_at_300_K_per_ns": {"1.5 THz": {"by_the_defects": 3.1, "by_their_bonds_alone": 2.9, "in_the_pure_crystal": 55}, "2 THz": {"by_the_defects": 7.2, "by_their_bonds_alone": 6.6, "in_the_pure_crystal": 86}, "3 THz": {"by_the_defects": 42, "by_their_bonds_alone": 25, "in_the_pure_crystal": 170}, "4 THz": {"by_the_defects": 100, "by_their_bonds_alone": 78, "in_the_pure_crystal": 270}, "6 THz": {"by_the_defects": 130, "by_their_bonds_alone": 110, "in_the_pure_crystal": 480}, "8 THz": {"by_the_defects": 150, "by_their_bonds_alone": 150, "in_the_pure_crystal": 710}}}, "lowest_resonance": {"frequency_THz": 4.3}, "the_guest's_neighbours": [{"to": "4 O", "distance_Å": 1.85, "stretching_constant_eV_per_Å2": 11.4}, {"to": "2 Zr", "distance_Å": 2.52, "stretching_constant_eV_per_Å2": 6.0}], "principal_stiffnesses_against_moving_that_atom_alone_eV_per_Å2": {"Ni": [9.0, 31.4, 35.5]}}}, "agreement": "At 300 K, 1e20 of these defects per cm³ lower the mean conductivity by 12% in r²SCAN, 11% in HSE06 and 12% in PBEsol. So the methods agree closely on the added resistivity, whose largest value is 1.07 times the smallest. The lowest resonance is at 4.4 THz in r²SCAN, 4.5 THz in HSE06 and 4.3 THz in PBEsol.", "structure": {"host": {"cell_in_Å": {"r²SCAN": {"a": 5.153, "b": 5.229, "c": 5.327, "β": 99.356}, "HSE06": {"a": 5.146, "b": 5.204, "c": 5.318, "β": 99.431}, "PBEsol": {"a": 5.128, "b": 5.215, "c": 5.293, "β": 99.557}}, "sites_in_r²SCAN": [["Zr", "4e", 0.2237, 0.0419, 0.2903], ["O", "4e", 0.0506, 0.7425, 0.5215], ["O", "4e", 0.4302, 0.1654, 0.6567]], "starting_structure": "a measured one from the Crystallography Open Database"}, "the_guest's_place_in_r²SCAN_as_fractions_of_the_cell": [0.5, 0.0, 0.0], "nearby_atoms_in_r²SCAN_in_Å_from_the_guest_with_x_along_a_and_y_in_the_plane_of_a_and_b": [["Ni", 0.0, 0.0, 0.0], ["O", -0.45, 1.62, 0.79], ["O", 0.45, -1.62, -0.79], ["O", 0.02, -0.8, 1.67], ["O", -0.02, 0.8, -1.67], ["Zr", -1.91, 0.21, 1.65], ["Zr", 1.91, -0.21, -1.65], ["O", -2.39, -1.28, 0.15], ["O", 2.39, 1.28, -0.15], ["Zr", 1.3, -2.45, 1.1], ["Zr", -1.3, 2.45, -1.1], ["O", -2.85, 1.28, -0.06], ["O", 2.85, -1.28, 0.06], ["Zr", 1.29, 2.85, 1.09], ["Zr", -1.29, -2.85, -1.09], ["O", 1.9, 1.35, 2.49], ["O", -1.9, -1.35, -2.49]]}, "notes": {"on all the methods": ["These values are for this defect alone, spread at random, with no clusters or precipitates. The higher concentrations may be far more than the crystal can dissolve.", "A charged defect comes with free carriers or with other defects that balance its charge, and their own scattering is left out, as is any heat that carriers conduct. For a shallow dopant, the free carriers can scatter more than the dopant does.", "The charge's pull on the ions is included only within the supercell. In 16 tests in r²SCAN, carrying it on to 11 Å by Coulomb's law typically raised the added resistivity by about 10% (from −4 to +21%), so it's probably a little low here, unless other charges screen that pull. The rates at the lowest frequencies typically rose by half, and at most nearly threefold, while some others fell. In 56 more tests it moved the lowest resonance by over 10% in about a tenth, and at most by a factor of two.", "Spin–orbit coupling is left out.", "In r²SCAN, the added resistivity at 1e20 per cm³ changes by 1.2% without the finest mesh of wavevectors, by relaxation times, and by 5.8% if the second neighbours' own force constants come from the strain alone.", "One of the pure crystal's shear moduli can be found from its long waves in two ways, which elasticity requires to agree. As speeds of sound, they differ by 9% in r²SCAN, probably from errors in the supercell's most distant force constants. ", "The fit of r²SCAN's third-order constants leaves 11% of the cubic forces unexplained, against 3 to 6% in most of our crystals, so the pure crystal's scattering is less sure.", "The pure crystal's own force constants and scattering rates were calculated once beforehand, in 842 core-hours, which the runs below leave out.", "VASP prints its BRMIX warning once in a charged cell's first, rough run, since that starts from neutral atoms' density. That one is harmless."]}, "run_times": ["r²SCAN relaxation in VASP, 2 runs (73 atoms): 759 to 4,557 s each on 16 vCPUs (AMD EPYC).", "r²SCAN force constants in VASP, 2 runs (73 atoms): 3,012 to 3,569 s each on 16 vCPUs (AMD EPYC).", "the change in the force constants, and the supercell's stability, 4 runs: 1 to 3 s each on 4 vCPUs (AMD EPYC).", "r²SCAN relaxation in VASP, 2 runs (145 atoms): 2,898 to 6,238 s each on 32 vCPUs (AMD EPYC).", "r²SCAN force constants in VASP, 4 runs (145 atoms): 1,612 to 2,207 s each on 32 vCPUs (AMD EPYC, Intel Xeon).", "the T-matrix, and the Boltzmann equation in phono3py, 3 runs: 153 to 158 s each on 16 vCPUs (Intel Xeon).", "the scattering's phase shifts, for any resonances, 3 runs: 58 to 76 s each on 16 vCPUs (AMD EPYC, Intel Xeon).", "HSE06 relaxation in VASP (73 atoms): 1,136 s on 32 vCPUs (Intel Xeon).", "HSE06 force constants in VASP, 2 runs (73 atoms): 2,285 to 2,441 s each on 32 vCPUs (AMD EPYC, Intel Xeon).", "PBEsol relaxation in VASP (73 atoms): 408 s on 16 vCPUs (Intel Xeon).", "PBEsol force constants in VASP (73 atoms): 1,032 s on 16 vCPUs (AMD EPYC)."]}